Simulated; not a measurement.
{"formula": "Sr2LaRh9", "space_group": "R-3m", "property": "orbital make-up of the electronic states", "method": {"name": "r²SCAN, with Löwdin's projections of the states", "program": "our DFT code", "known_error": "In our tests on 61 crystals, our DFT code and VASP agreed within 0.05 eV on a centre and 1 point on a share nine times in ten, but another choice of orbitals often changes a share by 10 to 60% of itself, and typically moves a centre by 0.1 eV, or by 0.3 for an early metal's d and 0.7 for a metal's p."}, "notes": ["Our DFT code projects the states on free atoms' orbitals, made orthogonal by Löwdin's method, and our own script averages over energy, so counts and shares are approximate.", "A shell's centre is the mean energy of the middle 80% of its filled states, over all its element's atoms, and its marks are the means around their 10% and 90% points. Its count includes its share of the bonds, so a formally empty shell has one too.", "Energies are from the Fermi level, and states are counted down to −12 eV, or −17 for La 5d. A shell may have gaps between its marks, so its centre is a mean and needn't be a level. Weight in a distant band can pull a mark far out, and the centre too.", "Densities of states are of both spins, and are converged to about 5%, except beside narrow peaks and in dips. Those at the Fermi level are averaged over about 0.1 eV, so beside a steep edge they take in its tail.", "The rest of the states lies in shells that aren't named, such as most elements' outer s, or in no orbital, as between the atoms. Most metals' empty p shells aren't projected on, so their neighbours' counts and shares take in part of that weight.", "The empty d shell of Sr is projected on for the shares, and not for the counts.", "The d shells of Sr and La are wide enough to take in part of the neighbours' states, so their weight in the filled states and at the Fermi level can be too high.", "The f shell of La is empty in the free atom, so its count is mixed in from other states, and its weight in the filled states and at the Fermi level depends much on the projection."], "values": {"filled_shells": {"La 5d": {"electrons_per_atom": 2.1, "centre_eV": -2.56, "lower_mark_eV": -4.4, "upper_mark_eV": -0.6}, "La 4f": {"electrons_per_atom": 0.2, "centre_eV": -1.7, "lower_mark_eV": -3.9, "upper_mark_eV": -0.3}, "Rh 4d": {"electrons_per_atom": 8.3, "centre_eV": -2.27, "lower_mark_eV": -4.2, "upper_mark_eV": -0.5}}, "states_at_the_fermi_level_per_eV_per_atom": 0.86, "mean_states_per_eV_per_atom_in_ranges_from_the_fermi_level": {"−1.5 to 0 eV": 1.64, "−0.3 to 0 eV": 1.28, "0 to 0.3 eV": 0.84, "0 to 1.5 eV": 0.65}, "shares_at_the_fermi_level_percent": {"Rh 4d": 85, "Sr 4d": 3, "La 5d": 3, "the rest": 9}, "states_at_the_fermi_level_per_eV_per_atom_of_its_element": {"Sr 4d": 0.18, "La 5d": 0.3, "La 4f": 0.052, "Rh 4d": 0.97}}, "structure": {"cell": {"a": 5.347, "c": 26.455}, "sites": [["Sr", "6c", 0, 0, 0.1411], ["La", "3a", 0, 0, 0], ["Rh", "3b", 0, 0, 0.5], ["Rh", "6c", 0, 0, 0.3317], ["Rh", "18h", 0.1636, 0.8364, 0.413]], "relaxed_in": "r²SCAN", "starting_structure": "a calculated one from the Alexandria database"}, "ground_state": {"method": "r²SCAN", "program": "our DFT code", "energy_above_hull_meV_per_atom": 18, "magnetic_order": "none"}, "notes_on_the_results": {"notes": ["Within 1.5 eV of the Fermi level the density of states, per eV and atom and averaged over about 0.1 eV, is highest (2.10) at −0.70 eV. Within 1.5 eV of the Fermi level it is lowest (0.43) at the upper end of that range."]}, "run_times": {"this_property": ["Our DFT code, r²SCAN single point with density of states, 2 runs (12 atoms, 8×8×8 k-mesh, 15×15×15 k-mesh for the density of states): 33 to 59 s each on 16 vCPUs (AMD EPYC).", "Of these, the runs added for the analysis of the shells (methods run: r²SCAN) used 8.8 vCPU-minutes.", "Of these, the runs added for the analysis of the Fermi level (methods run: r²SCAN) used 16 vCPU-minutes.", "A calculation may also rest on runs that weren't added for it."]}}